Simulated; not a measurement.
{"series": "F beside Sn on the Ga site of amorphous InGaZnO₄ in a stack of amorphous Al₂O₃ on amorphous InGaZnO₄, by its depth at interface 1, amorphous InGaZnO₄ under amorphous Al₂O₃", "what_changes": "its depth, and with it the local bonds and strain, which differ from site to site", "about": "These values are gathered from the members' own records, and the series may have further members that aren't given here. A pair of members is compared in the methods that have both. The methods disagree on it if two put it in opposite orders, each by more than any stated margin, and it's otherwise too close to tell if one is within that margin. Signs are counted likewise. A percentage is null where the mean size is within the margin. Agreement between methods doesn't show that they're right.", "quantities": [{"quantity": "the binding energy against the free atoms or radicals, in eV, with the Fermi level at mid-gap in amorphous InGaZnO₄", "methods_and_checks": ["Plane-wave PAW DFT, with waves that fade out about a cutoff of 510 eV and end at 561, the one k-point (¼, ¼, ¼) and 0.01 eV of Gaussian smearing. The meta-GGA r²SCAN and the screened hybrid HSE06 each relaxed all the atoms, at a fixed lattice. The learned potential PET-MAD proposed the forms. Each defect is in its lowest held charge, and a group such as OH is whole unless a note says otherwise. A layer's band edges are calculated apart, in the same functional on a k-mesh, and lined up by the potential at its inner atoms. They are the bulk material's, and lack a thin layer's confinement, though a monolayer's are those of the lone sheet. A crystal's have r²SCAN's shift from spin–orbit coupling, which nothing else has, and a glass's lie in the tails of its bands. Against 10 measured activation energies of H₂'s reaction with dangling bonds and of the H's loss, with zero-point terms, HSE06 was 0.35 eV off on average (16% of their size). That missed our marks, but beat predicting no change between like cases. The others' mean misses were: HISS 0.36 eV (17%), r²SCAN 0.39 eV (18%). At the Si and Ge of a channel, its barriers counted from H₂ in the gas were on average 0.33 eV too low (21%), and its energies to free an H atom 0.48 eV too high (18%). Some of the measured barriers count from H₂ dissolved in the oxide, which could move that first error by 0.1 eV (6%) either way. Those are all in Si, SiGe, SiC or SiO₂, and no other material's, passivant's or step's energy was checked. r²SCAN's anharmonic X–H stretches were on average 2.6% from 12 measured ones, some of them on free surfaces. That failed our check, as it did no better between like cases than predicting no change. Against 10 measured levels of dangling bonds at Si and SiC under SiO₂, HSE06 was 0.58 eV off on average (28% of the gap). That failed our check, as it did no better between like cases than predicting no change. On Si its +1/0 levels were on average 0.31 eV too low (28%), and its 0/−1 levels 0.13 eV too high (12%). On SiC those of a C adatom over a second-layer C, which may not be the measured centre, were 2.01 eV too high (62%). Against 46 measured levels of main-group defects in bulk crystals, placed in the middle of such stacks' channels, HSE06 gave a value for 43, and was 0.13 eV off on average (7% of the gap). That missed our marks, but beat predicting no change between like cases. Against 24 measured levels of transition metals placed likewise, HSE06 was 0.18 eV off on average (13% of the gap). That passed our check. Against 9 measured levels in insulators, which are less surely assigned, HSE06 gave a value for 7, and was 0.54 eV off on average (8% of the insulator's calculated gap), mostly too low. That missed our marks, but beat predicting no change between like cases. Against 36 measured valence offsets at insulators, HSE06 was 0.73 eV off on average (36% of their size), mostly too low. That missed our marks, but beat predicting no change between like cases. HSE06's isotropic hyperfine couplings were a median of 22% from 9 measured ones. That missed our marks, but beat predicting no change between like cases. For amorphous Al₂O₃ on amorphous InGaZnO₄, the HSE06 barrier for holes from amorphous InGaZnO₄ into amorphous Al₂O₃, as a mean over its interfaces, is 1.21 eV (127%) under one laboratory's measurement, and has the opposite sign, so which side's band edge is the higher is probably wrong here."], "members": [{"member": "at a depth of 0.6 Å (Ga14, which was bonded to four O)", "note": "At mid-gap HSE06 has the charge +1 when bare, and 0 with the passivant. In HSE06's charge 0 the passivant isn't bonded to Sn271, as it is in the rest. A level between the two sorts moves the passivant, which may have a barrier. With the passivant: In HSE06's charge +2 and +1 the stack has rebonded well beyond the defect, and an atom over 5 Å away has moved by over 1 Å. Its energy and levels include that rearrangement. With the passivant: In HSE06's charge +2 the stack's own anions have bonded to each other (O84–O90), which takes two holes. A level that makes such a bond may be the stack's own, and the search reaches it beside only some defects.", "HSE06": 2.88, "HISS": 2.98, "r²SCAN": 3.55}, {"member": "at a depth of 2.5 Å (Ga3, which was bonded to five O)", "note": "At mid-gap HSE06 has the charge +1 when bare, and 0 with the passivant. With the passivant: In HSE06 these atoms have left their sites in the clean stack, by up to 1.7 Å: in charge 0, Zn41. The energies and levels of such a charge include that rearrangement. With the passivant: In charge 0 the atoms ended in different forms in HSE06 and r²SCAN, so part of their difference is one of structure.", "HSE06": 2.84, "HISS": 2.94, "r²SCAN": 3.35}, {"member": "at a depth of 6.9 Å (Ga1, which was bonded to four O)", "note": "At mid-gap HSE06 has the charge +1 when bare, and 0 with the passivant. With the passivant: In HSE06's charge 0 the stack has rebonded well beyond the defect, and an atom over 5 Å away has moved by over 1 Å. Its energy and levels include that rearrangement."}]}, {"quantity": "the energy that passivation takes up, in eV, with atoms exchanged with their elements and the Fermi level at mid-gap in amorphous InGaZnO₄", "methods_and_checks": ["Plane-wave PAW DFT, with waves that fade out about a cutoff of 510 eV and end at 561, the one k-point (¼, ¼, ¼) and 0.01 eV of Gaussian smearing. The meta-GGA r²SCAN and the screened hybrid HSE06 each relaxed all the atoms, at a fixed lattice. The learned potential PET-MAD proposed the forms. Each defect is in its lowest held charge, and a group such as OH is whole unless a note says otherwise. A layer's band edges are calculated apart, in the same functional on a k-mesh, and lined up by the potential at its inner atoms. They are the bulk material's, and lack a thin layer's confinement, though a monolayer's are those of the lone sheet. A crystal's have r²SCAN's shift from spin–orbit coupling, which nothing else has, and a glass's lie in the tails of its bands. Against 10 measured activation energies of H₂'s reaction with dangling bonds and of the H's loss, with zero-point terms, HSE06 was 0.35 eV off on average (16% of their size). That missed our marks, but beat predicting no change between like cases. The others' mean misses were: HISS 0.36 eV (17%), r²SCAN 0.39 eV (18%). At the Si and Ge of a channel, its barriers counted from H₂ in the gas were on average 0.33 eV too low (21%), and its energies to free an H atom 0.48 eV too high (18%). Some of the measured barriers count from H₂ dissolved in the oxide, which could move that first error by 0.1 eV (6%) either way. Those are all in Si, SiGe, SiC or SiO₂, and no other material's, passivant's or step's energy was checked. r²SCAN's anharmonic X–H stretches were on average 2.6% from 12 measured ones, some of them on free surfaces. That failed our check, as it did no better between like cases than predicting no change. Against 10 measured levels of dangling bonds at Si and SiC under SiO₂, HSE06 was 0.58 eV off on average (28% of the gap). That failed our check, as it did no better between like cases than predicting no change. On Si its +1/0 levels were on average 0.31 eV too low (28%), and its 0/−1 levels 0.13 eV too high (12%). On SiC those of a C adatom over a second-layer C, which may not be the measured centre, were 2.01 eV too high (62%). Against 46 measured levels of main-group defects in bulk crystals, placed in the middle of such stacks' channels, HSE06 gave a value for 43, and was 0.13 eV off on average (7% of the gap). That missed our marks, but beat predicting no change between like cases. Against 24 measured levels of transition metals placed likewise, HSE06 was 0.18 eV off on average (13% of the gap). That passed our check. Against 9 measured levels in insulators, which are less surely assigned, HSE06 gave a value for 7, and was 0.54 eV off on average (8% of the insulator's calculated gap), mostly too low. That missed our marks, but beat predicting no change between like cases. Against 36 measured valence offsets at insulators, HSE06 was 0.73 eV off on average (36% of their size), mostly too low. That missed our marks, but beat predicting no change between like cases. HSE06's isotropic hyperfine couplings were a median of 22% from 9 measured ones. That missed our marks, but beat predicting no change between like cases. For amorphous Al₂O₃ on amorphous InGaZnO₄, the HSE06 barrier for holes from amorphous InGaZnO₄ into amorphous Al₂O₃, as a mean over its interfaces, is 1.21 eV (127%) under one laboratory's measurement, and has the opposite sign, so which side's band edge is the higher is probably wrong here."], "members": [{"member": "at a depth of 0.6 Å (Ga14, which was bonded to four O)", "note": "At mid-gap HSE06 has the charge +1 when bare, and 0 with the passivant. In HSE06's charge 0 the passivant isn't bonded to Sn271, as it is in the rest. A level between the two sorts moves the passivant, which may have a barrier. With the passivant: In HSE06's charge +2 and +1 the stack has rebonded well beyond the defect, and an atom over 5 Å away has moved by over 1 Å. Its energy and levels include that rearrangement. With the passivant: In HSE06's charge +2 the stack's own anions have bonded to each other (O84–O90), which takes two holes. A level that makes such a bond may be the stack's own, and the search reaches it beside only some defects.", "HSE06": -2.1, "HISS": -2.34, "r²SCAN": -2.7}, {"member": "at a depth of 2.5 Å (Ga3, which was bonded to five O)", "note": "At mid-gap HSE06 has the charge +1 when bare, and 0 with the passivant. With the passivant: In HSE06 these atoms have left their sites in the clean stack, by up to 1.7 Å: in charge 0, Zn41. The energies and levels of such a charge include that rearrangement. With the passivant: In charge 0 the atoms ended in different forms in HSE06 and r²SCAN, so part of their difference is one of structure.", "HSE06": -2.06, "HISS": -2.29, "r²SCAN": -2.49}, {"member": "at a depth of 6.9 Å (Ga1, which was bonded to four O)", "note": "At mid-gap HSE06 has the charge +1 when bare, and 0 with the passivant. With the passivant: In HSE06's charge 0 the stack has rebonded well beyond the defect, and an atom over 5 Å away has moved by over 1 Å. Its energy and levels include that rearrangement."}]}]}